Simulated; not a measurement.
{"formula": "MgFeV(P2O7)2", "space_group": "P1", "property": "effective masses", "method": {"name": "r²SCAN+U without spin–orbit coupling or phonons, as the bare bands' conductivity masses, averaged over each edge's carriers at 300 K", "program": "The DFT code and BoltzTraP2 26.3.1"}, "notes": ["A carrier's mass is the harmonic mean over directions.", "The distance to the next band is the least at one k-point, among the states within 0.1 eV of the edge.", "The moments are held in their order, which a real crystal may have lost at 300 K. Another order, even of nearly the same energy, can halve or double a heavy mass.", "Values are capped at 50 mₑ. A heavier mass is only rough, and the interpolation's noise can make it far too light.", "These masses can depend strongly on the U, and with the same U two codes differed by a quarter in one of our tests. Real carriers in such a crystal may hop as small polarons, which are left out.", "The remaining notes are on the crystal's structure and ground state.", "In our tests on oxides, the gap in r²SCAN with a U missed measured ones by 0.5 eV on average, and was about as often too wide as too narrow.", "r²SCAN+U can choose the wrong magnetic order, or give one to a crystal that really has none."], "caution": "Some of these results are doubtful; see the notes after them.", "structure": {"cell": {"a": 4.849, "b": 6.981, "c": 8.017, "alpha": 91.5, "beta": 90.49, "gamma": 112.46}, "sites": [["Mg", "1a", -0.1758, -0.0242, 0.0025], ["Fe", "1a", 0.5921, 0.9026, 0.4], ["V", "1a", 0.1623, 0.4607, 0.8789], ["P", "1a", -0.0253, 0.654, 0.2114], ["P", "1a", 0.2035, 0.1151, 0.6076], ["P", "1a", 0.5525, 0.2412, 0.0983], ["P", "1a", 0.7931, 0.7078, 0.7095], ["O", "1a", 0.1275, 0.6504, 0.0474], ["O", "1a", 0.1827, 0.6914, 0.3583], ["O", "1a", 0.2898, 0.3178, 0.7048], ["O", "1a", 0.2508, 0.2448, 0.0472], ["O", "1a", 0.467, 0.0583, 0.5681], ["O", "1a", 0.5314, 0.0464, 0.1869], ["O", "1a", 0.592, 0.6909, 0.861], ["O", "1a", 0.6475, 0.6966, 0.5419], ["O", "1a", 0.7135, 0.4284, 0.2262], ["O", "1a", 0.7459, 0.2461, 0.946], ["O", "1a", 0.8148, 0.8045, 0.2011], ["O", "1a", 0.9826, 0.581, 0.7164], ["O", "1a", 1.0033, 0.0952, 0.458], ["O", "1a", 1.0117, 0.951, 0.7489]], "relaxed_in": "r²SCAN+U (U = 2.5 eV on Fe and 1 eV on V)", "starting_structure": "a calculated one from the Alexandria database"}, "values": {"electron_mass_mₑ": "over 50", "electron_masses_by_direction_mₑ": {"at 16° from the normal to the ab plane": "over 50", "at 18° from the normal to the ac plane": "over 50", "at 9° from a": "over 50"}, "electron_density_of_states_mass_mₑ": 29, "effective_density_of_conduction_states_at_300_K_per_cm3": 4e+21, "distance_to_the_next_conduction_band_of_its_spin_eV": 0.02, "hole_mass_mₑ": "over 50", "hole_masses_by_direction_mₑ": {"at 19° from the normal to the ac plane": 32, "at 4° from the normal to the ab plane": "over 50", "at 19° from a": "over 50"}, "hole_density_of_states_mass_mₑ": 21, "effective_density_of_valence_states_at_300_K_per_cm3": 2.5e+21, "distance_to_the_next_valence_band_of_its_spin_eV": 0.02}, "ground_state": {"method": "r²SCAN+U", "program": "dft", "energy_above_hull_meV_per_atom": 37, "magnetic_order": "antiferromagnetic"}, "notes_on_the_results": {"notes": ["Electrons: 170 mₑ at 16° from the normal to the ab plane, 1000 at 18° from the normal to the ac plane and 3600 at 9° from a, with a harmonic mean of 420. Their density-of-states mass, with all bands and valleys, is 29.4 mₑ. At the edge's own wavevector, the next band of its spin lies 0.05 eV higher. Among the states within 0.1 eV of the edge, that vertical distance falls to about 0.02 eV.", "Holes: 32.5 mₑ at 19° from the normal to the ac plane, 1600 at 4° from the normal to the ab plane and 2400 at 19° from a, with a harmonic mean of 94. Their density-of-states mass, with all bands and valleys, is 21.2 mₑ. At the edge's own wavevector, the next band of its spin lies 0.05 eV lower. Among the states within 0.1 eV of the edge, that vertical distance falls to about 0.02 eV.", "The gap of these bands, 1.69 eV, is well under HSE06's, 2.99, but HSE06 can overstate the gaps of such compounds, so either may be the nearer.", "The magnetic cell is twice as large as the crystal's primitive cell. That folds the bands, so the next band can be the same one, brought from another wavevector.", "The remaining notes are on the crystal's structure and ground state.", "The crystal's relaxation moved far from the starting structure."], "on_the_method": {"known_error": "We have no test on magnets or on bands as narrow as its electrons' and holes', whose masses depend strongly on the functional and the U, and whose real carriers often hop as small polarons."}}, "run_times": {"this_property": ["r²SCAN+U single point with band energies, 4 runs (42 atoms, 90 k-points, spin-polarised): from 2.2 min (bands at 36 k-points) to 9.5 min (bands at 320 k-points) on 16 vCPUs (AMD EPYC), summing to 22 min.", "BoltzTraP2, band interpolation and Boltzmann transport (42 atoms, 12 bands, 61 irreducible k-points): 4 s on 4 vCPUs (Intel Xeon).", "Together these used 5.9 vCPU-hours."]}}